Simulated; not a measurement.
{"formula": "Sr2CeUO6", "space_group": "P2_1/c", "property": "Bader charges", "method": {"name": "r²SCAN+U (U = 1 eV on Ce and 1 eV on uranium), with Bader's analysis of the density", "program": "our DFT code", "known_error": "In our tests on over 100 crystals, our DFT code's and VASP's mean charges of an element differed by 0.01 e in the median, and by about 0.3 e at most, in perchlorates, where our DFT code's match a calculation with all the electrons."}, "notes": ["A Bader charge is not an oxidation state: in a salt it's usually smaller, and in an alloy it also counts how the atoms share the space.", "Our own script averages the atoms' charges, and gives any maximum of the density on a bond between two like atoms of a non-metal or metalloid to those atoms.", "The values leave out spin–orbit coupling.", "The remaining notes are on the crystal's structure and ground state.", "The ground state's moments on uranium are the spins alone, without the orbital moments that spin–orbit coupling brings. The real moments on uranium, and their order, may be quite different, or they may vanish.", "In our tests on UO₂, CeO₂ and CeF₃, the gap in r²SCAN+U was about 1 to 3 eV too narrow (against the measured gaps in Chen and Kaltsoyannis, J. Phys. Chem. C 126, 11426, 2022; Lukens et al., Chemical Science, 2023; and Itoh et al., Journal of Luminescence, 2009).", "With spin–orbit coupling a gap in r²SCAN+U is usually too narrow, so it needn't be nearer the real one than the gap without.", "r²SCAN+U can choose the wrong magnetic order, or give one to a crystal that really has none."], "values": {"mean_charges_e": {"Sr": 1.61, "Ce": 2.1, "U": 2.77, "O": -1.35}, "mean_basin_volumes_Å3": {"Sr": 17.3, "Ce": 17.9, "U": 15.3, "O": 15.6}}, "structure": {"cell": {"a": 6.026, "b": 6.212, "c": 10.532, "beta": 124.87}, "sites": [["Sr", "4e", 0.2616, 0.0484, 0.7478], ["Ce", "2a", 0, 0, 0], ["U", "2d", 0.5, 0, 0.5], ["O", "4e", 0.1516, 0.0506, 0.2639], ["O", "4e", 0.2665, 0.6876, 0.0552], ["O", "4e", 0.3805, 0.214, 0.0661]], "relaxed_in": "r²SCAN+U (U = 1 eV on Ce and 1 eV on uranium)", "starting_structure": "a calculated one from the Alexandria database"}, "ground_state": {"method": "r²SCAN+U", "program": "our DFT code", "energy_above_hull_meV_per_atom": 0, "magnetic_order": "ferrimagnetic"}, "run_times": {"this_property": ["Our DFT code, r²SCAN+U single point with Bader charges (20 atoms, 120 k-points, spin-polarised): 1.7 min on 16 vCPUs (Intel Xeon)."]}}